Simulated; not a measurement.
{"formula": "AgCuAl2O4", "space_group": "P-6m2", "property": "point defect", "of": {"defect": "Ag vacancy"}, "method": {"name": "HSE06 supercell at one k-point, with the atoms held where r²SCAN left them after a search in PBEsol, and corrected for its size", "program": "VASP 6.6.1, with our DFT code for the band gap and the permittivities, and pydefect 0.10.1 for the correction", "known_error": "This sort of defect wasn't checked systematically, but donors' levels deeper than 0.1 eV were 0.3 eV from measured ones on average, and anion vacancies' 0.5 eV."}, "notes": ["Charges from +1 to −1 were calculated, in a supercell of 96 atoms whose images lie 9.9 Å apart. There, at one mean-value k-point, away from Γ, VASP relaxed eight defect structures with PBEsol, and then, with r²SCAN, the best at each charge that the defect held. A relaxation stops, often at its first step in the second functional, once it is predicted to gain under 4 meV more in the first or 8 meV in the second, and that gain is counted. One that runs out of steps may have up to 50 meV left. The size correction (after Kumagai and Oba) uses a static permittivity of 7.4 to 10.7 by axis.", "The remaining notes are on the crystal's structure and ground state.", "r²SCAN binds monovalent Cu in oxides too weakly against divalent Cu and the metal, by about 0.1 eV for each Cu atom in our test against measurement. So it makes Cu₂O unstable against CuO and Cu, though the real one is stable.", "r²SCAN puts Cu's and Ag's filled d levels too high, so such a compound's gap is typically 0.8 to 1.5 eV too narrow, and can close."], "caution": "Some of these results are doubtful; see the notes after them.", "structure": {"cell": {"a": 2.864, "c": 11.775}, "sites": [["Ag", "1a", 0, 0, 0], ["Cu", "1d", "1/3", "2/3", 0.5], ["Al", "2i", "2/3", "1/3", 0.2606], ["O", "2g", 0, 0, 0.1794], ["O", "2h", "1/3", "2/3", 0.3421]], "relaxed_in": "r²SCAN", "starting_structure": "a calculated one from the Open Quantum Materials Database"}, "values": {"host_band_gap_eV": 2.34, "stable_charges": [0, -1], "further_charges_may_be_stable": true, "transition_levels": [{"charges": "0/-1", "above_valence_band_eV": null, "below_conduction_band_eV": null}]}, "ground_state": {"method": "r²SCAN", "program": "our DFT code", "energy_above_hull_meV_per_atom": 27, "magnetic_order": "none"}, "notes_on_the_results": {"notes": ["VASP then ran HSE06 on two of the defect's structures and on the perfect cell, with the atoms held. Those are the states that were stable in r²SCAN or might become so, and the hybrid hasn't tested any other charge. The valence-band top is the perfect cell's highest level, moved by r²SCAN's step from its k-point to the true top, and the gap of 2.3 eV is HSE06's by our DFT code.", "As the Fermi level rises through the gap, the defect's charge goes from 0 to −1. (0/−1) isn't settled: at a charge of 0, no state was found that holds its hole, but with a calculated band mass of 6.1 free-electron masses that would be bound too tightly for a hydrogen-like model. It isn't known whether the defect can turn positive.", "Counting from the valence-band top, the study from r²SCAN's energies, in the same gap, has (0/−1) not settled.", "At a charge of −1, its 2 nearest O (at first 2.11 Å away) move by under 0.05 Å on average.", "In HSE06 some of the charge is in a band at a charge of 0, so that state is left out.", "These further numbers aren't settled. A state at a charge of 0 isn't counted, since some of the charge is in a band. If it is counted, then by HSE06's own states, at 0 and −1, (0/−1) lies 0.32 eV above the valence-band top. The energy of so spread a hole depends on the cell. At its one k-point, the perfect crystal's highest filled level lies 0.06 eV below the valence-band top, and the hole gains up to 0.13 eV by exchange with itself."]}, "run_times": {"this_property": ["Our DFT code, r²SCAN single point (8 atoms, 128 k-points): 7 s on 4 vCPUs (AMD EPYC).", "Our DFT code, HSE06 single point with band energies (8 atoms, 300 k-points, bands at 4 k-points): 55 s on 16 vCPUs (AMD EPYC).", "Our DFT code, r²SCAN single point with band energies (8 atoms, 300 k-points, bands at 4 k-points): 6 s on 4 vCPUs (AMD EPYC).", "Our DFT code, r²SCAN DFPT Γ-point phonons, permittivity and Born charges with their ground state (8 atoms, 300 k-points, further k-points of its own for the field's response): 18 s on 16 vCPUs (AMD EPYC).", "pydefect, finite-size charge corrections, 8 runs: 2 to 3 s each on 4 vCPUs (AMD EPYC), summing to 21 s.", "Its runs, timed or not, include those on the perfect crystal, and the semilocal search for the defect's structures."]}}